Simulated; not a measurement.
{"material": "AgZn on Ge(001)", "family": "metallic compounds on silicon and germanium", "design": {"semiconductor": "Ge", "face": "(001)", "contact": "AgZn"}, "name": "AgZn on Ge(001)", "semiconductor": "Ge", "semiconductor_face": "(001)", "contact": "AgZn", "contact_structure": "relaxed from COD 9008800", "contact_space_group": "Pm-3m", "spin": "none, so any magnetic order is left out", "terminating_element": null, "segregated_element": null, "method": "Periodic cells of alternating semiconductor and contact, each with two interfaces and its own orientation of the contact, which takes the strain. The learned potential PET-MAD chose each cell's endings and arrangement. Our DFT code then relaxed all but the semiconductor's middle in r²SCAN (PAW, 480 eV). A barrier joins r²SCAN's Fermi level to the bulk's HSE06 band edges through the electrostatic potential in that middle, with spin–orbit coupling in the valence edge. It and the interface energy are means of the cell's two interfaces. The interface energy is against the bulk semiconductor and the strained contact, whose strain energy is the learned potential's, at the chemical potentials given, which are in the middle of any range that is left free, and against the pure element for any added atoms. That with no reservoir has each cell at the potentials that favour it least, of those that the two crystals allow. A relaxation has settled once its forces are under 0.12 eV/Å and the next step promises under 0.03 eV, or once they are under 0.35 eV/Å and two steps have gained under 0.03 eV.", "check_against_measurements": {"summary": "This method failed its comparison with measurements on such contacts. Against published barriers of 12 compound contacts on Si and Ge, half of them sputtered nitrides and most with one reading, it was 0.30 eV off (root mean square). The difference between two contacts was 0.36 eV off, which is worse than the 0.26 eV of predicting none, and had the right sign in only 7 of 18 pairs that differ by 0.2 eV or more. Three of the nitrides, including the worst miss, had an amorphous layer at the interface, which the calculation lacks, but it fails without them too. SiGe and interface energies are unchecked. So these values are this method's, and aren't known to be a real contact's.", "properties": {}}, "known_limit": "In the comparison with measurements, six of the seven contacts on Ge whose electron barriers were calculated under 0.35 eV measure 0.49 to 0.60 eV. So a low calculated electron barrier on Ge, or a high one for holes, is probably not a real contact's.", "notes": ["every interface is clean and at 0 K; the search lets the outer 3 to 4 Å of each crystal mix, which for a reactive metal can take up most or all of the contact, as that may be only 11 Å thick", "the search is short and can miss the lowest arrangement, and the barriers have no image lowering or band bending", "the k-mesh is shifted to leave out the zone's centre, so states at a band's very edge aren't sampled; a negative barrier means that the Fermi level lies in the band, and its size is rough", "VASP supplied the band edges' small steps from the k-mesh to the true extrema, and the spin–orbit shift"], "caution": "Some of these results are doubtful; see the notes after them.", "electron_barrier_eV": 0.63, "hole_barrier_eV": 0.02, "hse06_band_gap_eV": 0.65, "interface_energy_J_per_m2": 0.84, "interface_energy_with_no_reservoir_J_per_m2": 0.86, "values_are": "means over the cells", "cells_without_a_result": 0, "barrier_standard_error_eV": 0.07, "barrier_standard_error_is": "from the 0.14 eV by which such a contact's cells usually scatter", "chemical_potentials_against_the_elements_eV": {"Ge": 0.0, "Ag": -0.03, "Zn": -0.03}, "cells": [{"contact_face": "(110)", "contact_strains_percent": [1.0, -4.8], "area_angstrom2": 80.5, "formula": "Ag36Ge90Zn36", "electron_barrier_eV": 0.62, "hole_barrier_eV": 0.03, "interface_energy_J_per_m2": 0.78, "k_mesh": [4, 4, 1], "largest_force_eV_per_angstrom": 0.039, "relaxation_settled": true, "thickest_mixed_layer_angstrom": 0.0, "contact_atoms": 72, "contact_atoms_over_3.6_angstrom_from_the_semiconductors": 48, "structure_from_the_learned_potential": {"lattice_angstrom": [[4.013, 8.027, 0.0], [-8.027, 4.013, 0.0], [0.332, -2.619, 40.042]], "species": ["Zn", "Zn", "Zn", "Zn", "Zn", "Zn", "Ag", "Ag", "Ag", "Ag", "Ag", "Ag", "Ag", "Ag", "Ag", "Zn", "Zn", "Ag", "Ag", "Zn", "Ag", "Zn", "Zn", "Zn", "Ge", "Ge", "Ge", "Ge", "Ge", "Ge", "Ge", "Ge", "Ge", "Ge", "Ge", "Ge", "Ge", "Ge", "Ge", "Ge", "Ge", "Ge", "Ge", "Ge", "Ge", "Ge", "Ge", "Ge", "Ge", "Ge", "Ge", "Ge", "Ge", "Ge", "Ge", "Ge", "Ge", "Ge", "Ge", "Ge", "Ge", "Ge", "Ge", "Ge", "Ge", "Ge", "Ge", "Ge", "Ge", "Ge", "Ge", "Ge", "Ge", "Ge", "Ge", "Ge", "Ge", "Ge", "Ge", "Ge", "Ge", "Ge", "Ge", "Ge", "Ge", "Ge", "Ge", "Ge", "Ge", "Ge", "Ge", "Ge", "Ge", "Ge", "Ge", "Ge", "Ge", "Ge", "Ge", "Ge", "Ge", "Ge", "Ge", "Ge", "Ge", "Ge", "Ge", "Ge", "Ge", "Ge", "Ge", "Ge", "Ge", "Ge", "Zn", "Zn", "Zn", "Ag", "Zn", "Ag", "Ag", "Zn", "Zn", "Ag", "Ag", "Ag", "Ag", "Ag", "Ag", "Ag", "Ag", "Ag", "Zn", "Zn", "Zn", "Zn", "Zn", "Zn", "Zn", "Zn", "Zn", "Zn", "Zn", "Zn", "Ag", "Ag", "Ag", "Ag", "Ag", "Ag", "Zn", "Zn", "Zn", "Zn", "Zn", "Zn", "Ag", "Ag", "Ag", "Ag", "Ag", "Ag"], "cartesian_positions_angstrom": [[-4.015, 4.035, -17.48], [0.586, 6.775, -17.464], [-4.601, 9.315, -17.46], [-2.004, 8.039, -17.433], [-1.345, 2.691, -17.416], [-6.682, 5.36, -17.424], [3.013, 8.003, -17.229], [0.993, 4.042, -17.239], [-2.342, 10.699, -17.121], [0.29, 9.421, -17.132], [-4.323, 6.65, -17.13], [-1.684, 5.36, -17.113], [2.003, 6.041, -15.3], [-5.412, 4.736, -15.099], [-2.608, 3.335, -15.095], [1.704, 8.724, -14.965], [-5.725, 7.376, -14.969], [-3.336, 8.623, -15.021], [-0.677, 7.466, -15.013], [-3.646, 11.323, -14.88], [-0.0, 2.024, -15.072], [-0.362, 4.768, -14.873], [-1.103, 10.118, -14.746], [-2.906, 5.976, -14.725], [-4.012, 4.016, -12.974], [3.298, 8.072, -12.773], [0.732, 3.988, -12.773], [0.629, 8.031, -12.732], [-4.62, 8.033, -12.737], [-4.059, 5.975, -11.45], [-3.95, 2.062, -11.446], [0.008, 2.017, -11.408], [0.152, 6.003, -11.375], [-4.143, 10.068, -11.381], [-1.981, 6.039, -10.079], [-2.015, 10.028, -10.079], [-1.983, 2.117, -9.942], [-6.027, 5.926, -9.944], [2.02, 6.027, -9.8], [-2.002, 8.034, -8.614], [-6.026, 3.942, -8.534], [-1.992, 4.099, -8.533], [2.019, 8.102, -8.505], [-6.019, 7.964, -8.504], [-0.013, 8.053, -7.125], [-3.989, 8.007, -7.124], [-4.01, 4.017, -7.115], [4.021, 8.027, -7.087], [0.002, 4.023, -7.088], [-0.001, 10.044, -5.682], [-4.011, 6.017, -5.682], [-4.014, 10.018, -5.686], [0.001, 2.012, -5.672], [0.003, 6.043, -5.686], [2.007, 6.02, -4.257], [-2.007, 2.007, -4.257], [-2.007, 6.02, -4.257], [-2.007, 10.033, -4.257], [-6.02, 6.02, -4.257], [2.007, 8.027, -2.838], [-2.007, 4.013, -2.838], [-2.007, 8.027, -2.838], [-6.02, 4.013, -2.838], [-6.02, 8.027, -2.838], [-4.013, 8.027, -1.419], [0.0, 0.0, -1.419], [0.0, 4.013, -1.419], [0.0, 8.027, -1.419], [-4.013, 4.013, -1.419], [-4.013, 10.033, 0.0], [0.0, 2.007, 0.0], [0.0, 6.02, 0.0], [0.0, 10.033, 0.0], [-4.013, 6.02, 0.0], [-2.007, 6.02, 1.419], [-2.007, 10.033, 1.419], [-6.02, 6.02, 1.419], [2.007, 6.02, 1.419], [-2.007, 2.007, 1.419], [-2.007, 8.027, 2.838], [-6.02, 4.013, 2.838], [-6.02, 8.027, 2.838], [2.007, 8.027, 2.838], [-2.007, 4.013, 2.838], [0.0, 4.013, 4.257], [0.0, 8.027, 4.257], [-4.013, 4.013, 4.257], [-4.013, 8.027, 4.257], [0.0, 0.0, 4.257], [0.016, 6.007, 5.695], [-0.0, 10.032, 5.672], [-4.021, 6.02, 5.671], [-4.036, 10.045, 5.696], [-0.004, 2.007, 5.686], [-2.014, 5.947, 7.079], [-2.009, 10.101, 7.081], [-6.018, 6.098, 7.109], [-2.018, 1.921, 7.11], [2.002, 6.014, 7.185], [-2.012, 8.022, 8.377], [-6.014, 4.114, 8.518], [-2.025, 3.909, 8.518], [1.986, 8.005, 8.653], [-6.013, 8.034, 8.658], [-0.145, 8.041, 9.95], [-3.878, 7.994, 9.954], [-4.021, 4.003, 9.98], [-7.98, 4.056, 10.02], [-0.065, 3.954, 10.027], [-3.393, 10.026, 11.302], [-0.622, 6.012, 11.31], [-3.295, 5.974, 11.346], [-0.725, 10.057, 11.342], [-0.043, 1.996, 11.545], [1.084, 4.013, 13.313], [2.897, 8.15, 13.331], [-4.389, 6.831, 13.43], [-4.026, 4.089, 13.612], [0.358, 9.364, 13.467], [-4.704, 9.514, 13.579], [0.668, 6.662, 13.584], [-1.712, 5.408, 13.554], [-2.323, 10.779, 13.524], [-1.411, 2.77, 13.677], [-6.629, 5.388, 13.65], [-2.023, 8.092, 13.863], [-5.702, 7.408, 15.683], [1.664, 8.742, 15.71], [-3.725, 11.47, 15.697], [-0.318, 4.688, 15.719], [-3.042, 6.107, 15.798], [-1.026, 10.063, 15.798], [-2.702, 3.414, 15.973], [-5.368, 4.742, 15.98], [2.01, 6.074, 15.991], [-0.606, 7.362, 16.014], [-3.442, 8.828, 16.039], [0.003, 2.066, 16.036], [3.18, 8.436, 18.002], [1.192, 4.4, 17.985], [0.518, 9.762, 17.998], [-1.493, 5.751, 17.988], [-2.216, 11.127, 18.003], [-4.223, 7.119, 18.024], [0.853, 7.096, 18.302], [-1.176, 3.102, 18.296], [-1.843, 8.435, 18.261], [-3.85, 4.425, 18.258], [-4.529, 9.795, 18.355], [-6.523, 5.762, 18.331], [2.139, 6.439, 20.632], [0.125, 2.438, 20.603], [-0.521, 7.78, 20.602], [-2.507, 3.743, 20.625], [-3.145, 9.082, 20.598], [-5.148, 5.07, 20.596], [-0.176, 5.116, 20.27], [1.84, 9.107, 20.29], [-2.823, 6.429, 20.279], [-0.834, 10.459, 20.279], [-5.525, 7.763, 20.354], [-3.514, 11.79, 20.353]]}, "structure_relaxed_in_r2scan": {"lattice_angstrom": [[4.013, 8.027, 0.0], [-8.027, 4.013, 0.0], [0.345, -2.528, 39.931]], "species": ["Zn", "Zn", "Zn", "Zn", "Zn", "Zn", "Ag", "Ag", "Ag", "Ag", "Ag", "Ag", "Ag", "Ag", "Ag", "Zn", "Zn", "Ag", "Ag", "Zn", "Ag", "Zn", "Zn", "Zn", "Ge", "Ge", "Ge", "Ge", "Ge", "Ge", "Ge", "Ge", "Ge", "Ge", "Ge", "Ge", "Ge", "Ge", "Ge", "Ge", "Ge", "Ge", "Ge", "Ge", "Ge", "Ge", "Ge", "Ge", "Ge", "Ge", "Ge", "Ge", "Ge", "Ge", "Ge", "Ge", "Ge", "Ge", "Ge", "Ge", "Ge", "Ge", "Ge", "Ge", "Ge", "Ge", "Ge", "Ge", "Ge", "Ge", "Ge", "Ge", "Ge", "Ge", "Ge", "Ge", "Ge", "Ge", "Ge", "Ge", "Ge", "Ge", "Ge", "Ge", "Ge", "Ge", "Ge", "Ge", "Ge", "Ge", "Ge", "Ge", "Ge", "Ge", "Ge", "Ge", "Ge", "Ge", "Ge", "Ge", "Ge", "Ge", "Ge", "Ge", "Ge", "Ge", "Ge", "Ge", "Ge", "Ge", "Ge", "Ge", "Ge", "Ge", "Zn", "Zn", "Zn", "Ag", "Zn", "Ag", "Ag", "Zn", "Zn", "Ag", "Ag", "Ag", "Ag", "Ag", "Ag", "Ag", "Ag", "Ag", "Zn", "Zn", "Zn", "Zn", "Zn", "Zn", "Zn", "Zn", "Zn", "Zn", "Zn", "Zn", "Ag", "Ag", "Ag", "Ag", "Ag", "Ag", "Zn", "Zn", "Zn", "Zn", "Zn", "Zn", "Ag", "Ag", "Ag", "Ag", "Ag", "Ag"], "cartesian_positions_angstrom": [[-4.03, 3.998, -17.447], [0.575, 6.742, -17.423], [-4.608, 9.282, -17.424], [-2.004, 8.003, -17.388], [-1.362, 2.656, -17.359], [-6.667, 5.328, -17.371], [3.005, 7.978, -17.223], [0.995, 4.016, -17.219], [-2.362, 10.668, -17.074], [0.271, 9.398, -17.102], [-4.307, 6.606, -17.101], [-1.683, 5.319, -17.1], [2.002, 6.017, -15.307], [-5.402, 4.702, -15.088], [-2.618, 3.332, -15.095], [1.708, 8.705, -14.958], [-5.709, 7.351, -14.957], [-3.346, 8.622, -15.016], [-0.668, 7.463, -15.005], [-3.661, 11.313, -14.852], [0.002, 2.013, -15.064], [-0.368, 4.759, -14.854], [-1.106, 10.092, -14.725], [-2.889, 5.981, -14.728], [-3.995, 4.037, -12.962], [3.291, 8.101, -12.741], [0.723, 4.015, -12.736], [0.618, 8.032, -12.717], [-4.635, 8.071, -12.725], [-4.056, 6.015, -11.443], [-3.955, 2.061, -11.439], [0.002, 2.039, -11.391], [0.139, 6.015, -11.347], [-4.141, 10.089, -11.364], [-1.992, 6.046, -10.054], [-2.012, 10.045, -10.061], [-1.99, 2.121, -9.939], [-6.025, 5.944, -9.947], [2.016, 6.043, -9.798], [-2.005, 8.044, -8.603], [-6.023, 3.965, -8.531], [-1.998, 4.096, -8.525], [2.013, 8.11, -8.505], [-6.014, 7.978, -8.51], [-0.017, 8.06, -7.124], [-3.99, 8.013, -7.122], [-4.012, 4.023, -7.11], [4.019, 8.036, -7.092], [0.004, 4.025, -7.094], [-0.002, 10.046, -5.68], [-4.012, 6.021, -5.68], [-4.015, 10.026, -5.69], [0.002, 2.015, -5.674], [0.003, 6.043, -5.69], [2.007, 6.02, -4.257], [-2.007, 2.007, -4.257], [-2.007, 6.02, -4.257], [-2.007, 10.033, -4.257], [-6.02, 6.02, -4.257], [2.007, 8.027, -2.838], [-2.007, 4.013, -2.838], [-2.007, 8.027, -2.838], [-6.02, 4.013, -2.838], [-6.02, 8.027, -2.838], [-4.013, 8.027, -1.419], [0.0, 0.0, -1.419], [0.0, 4.013, -1.419], [0.0, 8.027, -1.419], [-4.013, 4.013, -1.419], [-4.013, 10.033, 0.0], [0.0, 2.007, 0.0], [0.0, 6.02, 0.0], [0.0, 10.033, 0.0], [-4.013, 6.02, 0.0], [-2.007, 6.02, 1.419], [-2.007, 10.033, 1.419], [-6.02, 6.02, 1.419], [2.007, 6.02, 1.419], [-2.007, 2.007, 1.419], [-2.007, 8.027, 2.838], [-6.02, 4.013, 2.838], [-6.02, 8.027, 2.838], [2.007, 8.027, 2.838], [-2.007, 4.013, 2.838], [0.0, 4.013, 4.257], [0.0, 8.027, 4.257], [-4.013, 4.013, 4.257], [-4.013, 8.027, 4.257], [0.0, 0.0, 4.257], [0.019, 6.004, 5.693], [-0.002, 10.032, 5.675], [-4.018, 6.017, 5.673], [-4.035, 10.041, 5.694], [-0.002, 2.004, 5.684], [-2.008, 5.942, 7.079], [-2.013, 10.082, 7.088], [-6.019, 6.075, 7.108], [-2.013, 1.927, 7.104], [2.005, 6.002, 7.177], [-2.007, 8.004, 8.381], [-6.017, 4.093, 8.52], [-2.023, 3.905, 8.515], [1.995, 7.998, 8.63], [-6.016, 8.017, 8.646], [-0.13, 8.029, 9.935], [-3.88, 7.975, 9.945], [-4.018, 3.982, 9.964], [-7.982, 4.016, 10.016], [-0.066, 3.954, 10.026], [-3.379, 9.993, 11.299], [-0.618, 6.01, 11.309], [-3.298, 5.946, 11.323], [-0.715, 10.035, 11.317], [-0.021, 1.973, 11.544], [1.101, 4.031, 13.309], [2.88, 8.139, 13.331], [-4.389, 6.829, 13.407], [-4.033, 4.092, 13.636], [0.333, 9.362, 13.478], [-4.687, 9.511, 13.589], [0.659, 6.652, 13.598], [-1.725, 5.424, 13.564], [-2.336, 10.79, 13.527], [-1.404, 2.755, 13.685], [-6.64, 5.406, 13.67], [-2.047, 8.103, 13.889], [-5.696, 7.404, 15.66], [1.649, 8.743, 15.72], [-3.751, 11.479, 15.687], [-0.311, 4.673, 15.715], [-3.051, 6.107, 15.814], [-1.047, 10.072, 15.8], [-2.702, 3.41, 15.933], [-5.4, 4.745, 15.969], [2.007, 6.064, 15.968], [-0.623, 7.368, 15.983], [-3.457, 8.834, 16.034], [0.008, 2.06, 16.029], [3.195, 8.454, 17.999], [1.204, 4.408, 17.984], [0.505, 9.794, 18.0], [-1.48, 5.778, 17.978], [-2.23, 11.15, 17.991], [-4.234, 7.146, 18.019], [0.86, 7.133, 18.235], [-1.173, 3.133, 18.221], [-1.85, 8.451, 18.204], [-3.845, 4.445, 18.206], [-4.532, 9.823, 18.338], [-6.518, 5.779, 18.314], [2.123, 6.486, 20.565], [0.126, 2.479, 20.521], [-0.513, 7.819, 20.526], [-2.502, 3.78, 20.543], [-3.131, 9.106, 20.529], [-5.134, 5.098, 20.532], [-0.166, 5.147, 20.22], [1.842, 9.141, 20.25], [-2.81, 6.463, 20.241], [-0.838, 10.503, 20.233], [-5.52, 7.794, 20.337], [-3.511, 11.822, 20.345]]}}, {"contact_face": "(100)", "contact_strains_percent": [1.0, 1.0], "area_angstrom2": 80.5, "formula": "Ag33Ge96Zn41", "electron_barrier_eV": 0.64, "hole_barrier_eV": 0.02, "interface_energy_J_per_m2": 0.9, "k_mesh": [4, 4, 1], "largest_force_eV_per_angstrom": 0.058, "relaxation_settled": true, "thickest_mixed_layer_angstrom": 0.1, "contact_atoms": 74, "contact_atoms_over_3.6_angstrom_from_the_semiconductors": 53, "structure_from_the_learned_potential": {"lattice_angstrom": [[4.013, 8.027, 0.0], [-8.027, 4.013, 0.0], [4.475, -0.47, 42.189]], "species": ["Zn", "Zn", "Zn", "Zn", "Zn", "Zn", "Zn", "Zn", "Ag", "Ag", "Ag", "Ag", "Ag", "Ag", "Ag", "Ag", "Zn", "Zn", "Zn", "Zn", "Zn", "Zn", "Zn", "Zn", "Ge", "Zn", "Ge", "Ge", "Ge", "Ge", "Ge", "Ge", "Ge", "Ge", "Ge", "Ge", "Ge", "Ge", "Ge", "Ge", "Ge", "Ge", "Ge", "Ge", "Ge", "Ge", "Ge", "Ge", "Ge", "Ge", "Ge", "Ge", "Ge", "Ge", "Ge", "Ge", "Ge", "Ge", "Ge", "Ge", "Ge", "Ge", "Ge", "Ge", "Ge", "Ge", "Ge", "Ge", "Ge", "Ge", "Ge", "Ge", "Ge", "Ge", "Ge", "Ge", "Ge", "Ge", "Ge", "Ge", "Ge", "Ge", "Ge", "Ge", "Ge", "Ge", "Ge", "Ge", "Ge", "Ge", "Ge", "Ge", "Ge", "Ge", "Ge", "Ge", "Ge", "Ge", "Ge", "Ge", "Ge", "Ge", "Ge", "Ge", "Ge", "Ge", "Ge", "Ge", "Ge", "Ge", "Ge", "Ge", "Ge", "Ge", "Ge", "Ge", "Ge", "Ge", "Ge", "Ge", "Ge", "Zn", "Zn", "Zn", "Ag", "Zn", "Zn", "Zn", "Zn", "Zn", "Ag", "Ag", "Ag", "Ag", "Ag", "Ag", "Ag", "Ag", "Zn", "Zn", "Zn", "Zn", "Zn", "Zn", "Zn", "Zn", "Ag", "Ag", "Ag", "Ag", "Ag", "Ag", "Ag", "Ag", "Zn", "Zn", "Zn", "Zn", "Zn", "Zn", "Zn", "Zn", "Ag", "Ag", "Ag", "Ag", "Ag", "Ag", "Ag", "Ag"], "cartesian_positions_angstrom": [[-2.968, 2.518, -18.298], [-3.864, 5.771, -18.248], [1.856, 7.971, -18.238], [-7.039, 4.668, -18.1], [-1.197, 6.755, -18.159], [-2.264, 9.838, -18.062], [0.246, 3.697, -18.027], [-5.158, 8.74, -18.016], [-4.893, 3.711, -16.803], [-2.005, 4.507, -16.842], [0.945, 6.047, -16.557], [-4.337, 10.95, -16.514], [-0.133, 8.754, -16.552], [-3.122, 7.707, -16.495], [-0.963, 1.732, -16.473], [-5.878, 6.59, -16.454], [-2.161, 10.129, -15.218], [-0.015, 3.931, -15.184], [-3.041, 2.7, -15.071], [-1.2, 6.248, -15.09], [-5.202, 8.916, -15.043], [-3.899, 5.366, -14.962], [-6.631, 4.582, -14.879], [1.879, 8.067, -14.61], [-2.153, 8.139, -13.913], [-6.251, 6.863, -13.773], [3.886, 8.051, -13.03], [0.108, 8.002, -12.867], [-3.149, 3.999, -12.848], [-0.561, 4.032, -12.736], [-4.258, 8.061, -12.7], [-3.921, 2.033, -11.445], [-0.06, 1.948, -11.435], [-4.043, 10.142, -11.417], [-3.948, 5.959, -11.397], [-0.007, 6.034, -11.372], [-1.974, 10.081, -10.042], [-6.029, 5.968, -10.028], [2.005, 6.031, -9.955], [-1.976, 6.081, -9.908], [-1.997, 1.972, -9.91], [-6.0, 7.996, -8.583], [-6.021, 4.009, -8.548], [-1.994, 8.102, -8.538], [-1.99, 4.023, -8.535], [1.993, 8.008, -8.49], [0.024, 4.008, -7.125], [-4.011, 8.039, -7.126], [-4.006, 4.023, -7.12], [4.02, 8.016, -7.104], [-0.01, 8.041, -7.082], [0.001, 10.052, -5.676], [-4.011, 6.029, -5.692], [-4.015, 10.029, -5.679], [0.003, 2.006, -5.688], [-0.0, 6.014, -5.686], [2.007, 6.02, -4.257], [-2.007, 2.007, -4.257], [-2.007, 6.02, -4.257], [-2.007, 10.033, -4.257], [-6.02, 6.02, -4.257], [2.007, 8.027, -2.838], [-2.007, 4.013, -2.838], [-2.007, 8.027, -2.838], [-6.02, 4.013, -2.838], [-6.02, 8.027, -2.838], [-4.013, 8.027, -1.419], [0.0, 0.0, -1.419], [0.0, 4.013, -1.419], [0.0, 8.027, -1.419], [-4.013, 4.013, -1.419], [-4.013, 10.033, 0.0], [0.0, 2.007, 0.0], [0.0, 6.02, 0.0], [0.0, 10.033, 0.0], [-4.013, 6.02, 0.0], [-2.007, 6.02, 1.419], [-2.007, 10.033, 1.419], [-6.02, 6.02, 1.419], [2.007, 6.02, 1.419], [-2.007, 2.007, 1.419], [-2.007, 8.027, 2.838], [-6.02, 4.013, 2.838], [-6.02, 8.027, 2.838], [2.007, 8.027, 2.838], [-2.007, 4.013, 2.838], [0.0, 4.013, 4.257], [0.0, 8.027, 4.257], [-4.013, 4.013, 4.257], [-4.013, 8.027, 4.257], [0.0, 0.0, 4.257], [0.014, 6.016, 5.681], [0.001, 10.03, 5.683], [-4.042, 6.022, 5.677], [-4.007, 10.034, 5.686], [-0.013, 2.008, 5.693], [-2.018, 6.009, 7.062], [-1.997, 10.036, 7.113], [-6.042, 6.024, 7.127], [2.02, 6.017, 7.12], [-2.021, 1.988, 7.13], [-1.967, 7.999, 8.492], [-2.08, 4.028, 8.506], [-6.045, 4.012, 8.556], [-6.017, 8.034, 8.557], [2.023, 8.005, 8.582], [-0.077, 4.047, 9.895], [-3.942, 7.993, 9.924], [-0.004, 8.007, 9.98], [-4.058, 4.056, 9.993], [-4.002, 12.02, 10.045], [-0.069, 10.042, 11.367], [-0.006, 2.082, 11.35], [-3.92, 9.936, 11.436], [-0.049, 5.994, 11.449], [-3.978, 6.066, 11.468], [2.038, 5.255, 12.684], [-2.041, 1.945, 12.715], [-6.039, 6.662, 12.736], [-1.946, 9.948, 12.975], [-2.01, 5.915, 13.041], [1.466, 7.654, 13.647], [-2.305, 3.912, 14.444], [-0.944, 8.163, 14.512], [-3.531, 7.643, 14.434], [-5.803, 3.583, 14.714], [0.72, 5.257, 14.968], [-4.771, 10.168, 14.932], [-6.573, 6.088, 15.015], [-1.524, 1.519, 15.074], [-4.268, 5.237, 16.145], [-3.854, 2.318, 16.241], [-1.508, 6.104, 16.222], [1.148, 7.56, 16.327], [-2.705, 9.451, 16.437], [-7.832, 4.172, 16.382], [-0.35, 3.386, 16.444], [-5.394, 8.043, 16.5], [-1.732, 1.487, 17.878], [-3.329, 7.186, 17.917], [-5.681, 3.473, 17.839], [-6.456, 6.045, 17.869], [-2.511, 4.118, 17.869], [-0.849, 8.277, 17.898], [0.662, 5.359, 17.89], [-4.874, 10.288, 17.923], [1.267, 7.493, 19.406], [-5.457, 8.086, 19.456], [-2.744, 9.484, 19.429], [-1.412, 6.065, 19.441], [-0.35, 3.29, 19.415], [-7.815, 4.279, 19.403], [-4.416, 5.242, 19.447], [-3.853, 2.293, 19.414], [-1.733, 1.453, 20.902], [-4.804, 10.288, 20.957], [-5.749, 3.427, 21.025], [-0.798, 8.293, 20.939], [0.652, 5.28, 20.998], [-6.521, 6.098, 20.984], [-3.327, 7.283, 20.908], [-2.49, 4.101, 20.949], [1.29, 7.468, 22.482], [-5.39, 8.113, 22.457], [-2.667, 9.377, 22.567], [-1.461, 6.154, 22.525], [-0.479, 3.255, 22.485], [-7.897, 4.274, 22.474], [-4.354, 5.321, 22.466], [-3.784, 2.26, 22.518]]}, "structure_relaxed_in_r2scan": {"lattice_angstrom": [[4.013, 8.027, 0.0], [-8.027, 4.013, 0.0], [4.476, -0.483, 42.112]], "species": ["Zn", "Zn", "Zn", "Zn", "Zn", "Zn", "Zn", "Zn", "Ag", "Ag", "Ag", "Ag", "Ag", "Ag", "Ag", "Ag", "Zn", "Zn", "Zn", "Zn", "Zn", "Zn", "Zn", "Zn", "Ge", "Zn", "Ge", "Ge", "Ge", "Ge", "Ge", "Ge", "Ge", "Ge", "Ge", "Ge", "Ge", "Ge", "Ge", "Ge", "Ge", "Ge", "Ge", "Ge", "Ge", "Ge", "Ge", "Ge", "Ge", "Ge", "Ge", "Ge", "Ge", "Ge", "Ge", "Ge", "Ge", "Ge", "Ge", "Ge", "Ge", "Ge", "Ge", "Ge", "Ge", "Ge", "Ge", "Ge", "Ge", "Ge", "Ge", "Ge", "Ge", "Ge", "Ge", "Ge", "Ge", "Ge", "Ge", "Ge", "Ge", "Ge", "Ge", "Ge", "Ge", "Ge", "Ge", "Ge", "Ge", "Ge", "Ge", "Ge", "Ge", "Ge", "Ge", "Ge", "Ge", "Ge", "Ge", "Ge", "Ge", "Ge", "Ge", "Ge", "Ge", "Ge", "Ge", "Ge", "Ge", "Ge", "Ge", "Ge", "Ge", "Ge", "Ge", "Ge", "Ge", "Ge", "Ge", "Ge", "Ge", "Zn", "Zn", "Zn", "Ag", "Zn", "Zn", "Zn", "Zn", "Zn", "Ag", "Ag", "Ag", "Ag", "Ag", "Ag", "Ag", "Ag", "Zn", "Zn", "Zn", "Zn", "Zn", "Zn", "Zn", "Zn", "Ag", "Ag", "Ag", "Ag", "Ag", "Ag", "Ag", "Ag", "Zn", "Zn", "Zn", "Zn", "Zn", "Zn", "Zn", "Zn", "Ag", "Ag", "Ag", "Ag", "Ag", "Ag", "Ag", "Ag"], "cartesian_positions_angstrom": [[-2.986, 2.524, -18.289], [-3.86, 5.801, -18.168], [1.85, 7.965, -18.194], [-7.023, 4.675, -18.074], [-1.206, 6.755, -18.139], [-2.246, 9.87, -18.089], [0.248, 3.695, -17.997], [-5.155, 8.741, -17.966], [-4.889, 3.715, -16.78], [-2.0, 4.489, -16.851], [0.948, 6.065, -16.526], [-4.317, 10.938, -16.511], [-0.138, 8.78, -16.529], [-3.094, 7.771, -16.491], [-0.943, 1.73, -16.439], [-5.902, 6.589, -16.425], [-2.122, 10.14, -15.18], [-0.04, 3.934, -15.173], [-3.03, 2.698, -15.05], [-1.225, 6.241, -15.091], [-5.195, 8.932, -15.035], [-3.856, 5.416, -14.977], [-6.64, 4.581, -14.85], [1.878, 8.053, -14.624], [-2.22, 8.124, -13.893], [-6.263, 6.896, -13.766], [3.856, 8.06, -12.996], [0.078, 7.976, -12.876], [-3.164, 3.991, -12.83], [-0.574, 4.012, -12.701], [-4.301, 8.042, -12.653], [-3.933, 2.013, -11.449], [-0.064, 1.944, -11.39], [-4.058, 10.14, -11.402], [-3.958, 5.937, -11.366], [-0.001, 6.021, -11.365], [-1.986, 10.072, -10.039], [-6.028, 5.954, -9.998], [1.998, 6.037, -9.936], [-1.976, 6.07, -9.904], [-2.018, 1.958, -9.895], [-5.997, 8.0, -8.576], [-6.026, 3.992, -8.534], [-2.0, 8.092, -8.539], [-2.004, 4.017, -8.535], [1.985, 8.001, -8.471], [0.018, 4.005, -7.128], [-4.014, 8.032, -7.119], [-4.014, 4.019, -7.111], [4.016, 8.009, -7.093], [-0.02, 8.04, -7.078], [-0.001, 10.048, -5.673], [-4.01, 6.026, -5.688], [-4.016, 10.024, -5.676], [0.005, 2.004, -5.687], [-0.002, 6.012, -5.686], [2.007, 6.02, -4.257], [-2.007, 2.007, -4.257], [-2.007, 6.02, -4.257], [-2.007, 10.033, -4.257], [-6.02, 6.02, -4.257], [2.007, 8.027, -2.838], [-2.007, 4.013, -2.838], [-2.007, 8.027, -2.838], [-6.02, 4.013, -2.838], [-6.02, 8.027, -2.838], [-4.013, 8.027, -1.419], [0.0, 0.0, -1.419], [0.0, 4.013, -1.419], [0.0, 8.027, -1.419], [-4.013, 4.013, -1.419], [-4.013, 10.033, 0.0], [0.0, 2.007, 0.0], [0.0, 6.02, 0.0], [0.0, 10.033, 0.0], [-4.013, 6.02, 0.0], [-2.007, 6.02, 1.419], [-2.007, 10.033, 1.419], [-6.02, 6.02, 1.419], [2.007, 6.02, 1.419], [-2.007, 2.007, 1.419], [-2.007, 8.027, 2.838], [-6.02, 4.013, 2.838], [-6.02, 8.027, 2.838], [2.007, 8.027, 2.838], [-2.007, 4.013, 2.838], [0.0, 4.013, 4.257], [0.0, 8.027, 4.257], [-4.013, 4.013, 4.257], [-4.013, 8.027, 4.257], [0.0, 0.0, 4.257], [0.012, 6.019, 5.679], [0.004, 10.032, 5.684], [-4.036, 6.024, 5.68], [-4.005, 10.034, 5.684], [-0.01, 2.009, 5.692], [-2.015, 6.022, 7.066], [-1.997, 10.041, 7.11], [-6.039, 6.034, 7.13], [2.021, 6.025, 7.117], [-2.016, 1.996, 7.132], [-1.965, 8.011, 8.499], [-2.063, 4.043, 8.504], [-6.042, 4.016, 8.551], [-6.011, 8.05, 8.562], [2.022, 8.011, 8.58], [-0.063, 4.066, 9.906], [-3.941, 8.015, 9.931], [0.001, 8.011, 9.985], [-4.048, 4.059, 9.973], [-4.004, 12.03, 10.039], [-0.054, 10.055, 11.357], [-0.0, 2.096, 11.342], [-3.912, 9.957, 11.453], [-0.051, 6.013, 11.479], [-3.99, 6.068, 11.444], [2.05, 5.223, 12.704], [-2.033, 1.956, 12.703], [-6.045, 6.637, 12.729], [-1.919, 10.006, 12.958], [-2.047, 5.885, 13.022], [1.432, 7.653, 13.617], [-2.367, 3.908, 14.48], [-0.948, 8.183, 14.496], [-3.539, 7.581, 14.456], [-5.786, 3.603, 14.728], [0.706, 5.248, 14.956], [-4.776, 10.154, 14.927], [-6.577, 6.087, 15.029], [-1.498, 1.494, 15.043], [-4.262, 5.24, 16.178], [-3.864, 2.292, 16.207], [-1.497, 6.123, 16.219], [1.118, 7.569, 16.317], [-2.72, 9.42, 16.428], [-7.84, 4.138, 16.353], [-0.363, 3.398, 16.412], [-5.378, 8.018, 16.514], [-1.716, 1.48, 17.839], [-3.311, 7.183, 17.926], [-5.685, 3.446, 17.815], [-6.488, 6.029, 17.828], [-2.515, 4.103, 17.851], [-0.86, 8.308, 17.91], [0.685, 5.347, 17.87], [-4.892, 10.29, 17.896], [1.263, 7.513, 19.366], [-5.448, 8.065, 19.437], [-2.768, 9.485, 19.424], [-1.393, 6.043, 19.403], [-0.357, 3.291, 19.383], [-7.825, 4.273, 19.348], [-4.431, 5.245, 19.42], [-3.831, 2.296, 19.398], [-1.708, 1.433, 20.922], [-4.822, 10.299, 20.936], [-5.757, 3.416, 20.976], [-0.803, 8.299, 20.899], [0.67, 5.295, 20.958], [-6.549, 6.07, 20.948], [-3.31, 7.263, 20.892], [-2.493, 4.11, 20.932], [1.273, 7.47, 22.441], [-5.394, 8.09, 22.4], [-2.676, 9.364, 22.542], [-1.435, 6.16, 22.498], [-0.448, 3.291, 22.432], [-7.885, 4.242, 22.45], [-4.369, 5.302, 22.451], [-3.801, 2.256, 22.482]]}}, {"contact_face": "(100)", "contact_strains_percent": [-4.8, -4.8], "area_angstrom2": 80.5, "formula": "Ag36Ge95Zn47", "electron_barrier_eV": 0.65, "hole_barrier_eV": 0.0, "interface_energy_J_per_m2": 0.88, "k_mesh": [4, 4, 1], "largest_force_eV_per_angstrom": 0.039, "relaxation_settled": true, "thickest_mixed_layer_angstrom": 0.0, "contact_atoms": 83, "contact_atoms_over_3.6_angstrom_from_the_semiconductors": 61, "structure_from_the_learned_potential": {"lattice_angstrom": [[4.013, 8.027, 0.0], [-8.027, 4.013, 0.0], [-2.229, 4.639, 43.612]], "species": ["Ag", "Ag", "Ag", "Ag", "Ag", "Ag", "Ag", "Ag", "Ag", "Zn", "Zn", "Zn", "Zn", "Zn", "Zn", "Zn", "Zn", "Zn", "Zn", "Ge", "Ge", "Ge", "Ge", "Ge", "Ge", "Ge", "Ge", "Ge", "Ge", "Ge", "Ge", "Ge", "Ge", "Ge", "Ge", "Ge", "Ge", "Ge", "Ge", "Ge", "Ge", "Ge", "Ge", "Ge", "Ge", "Ge", "Ge", "Ge", "Ge", "Ge", "Ge", "Ge", "Ge", "Ge", "Ge", "Ge", "Ge", "Ge", "Ge", "Ge", "Ge", "Ge", "Ge", "Ge", "Ge", "Ge", "Ge", "Ge", "Ge", "Ge", "Ge", "Ge", "Ge", "Ge", "Ge", "Ge", "Ge", "Ge", "Ge", "Ge", "Ge", "Ge", "Ge", "Ge", "Ge", "Ge", "Ge", "Ge", "Ge", "Ge", "Ge", "Ge", "Ge", "Ge", "Ge", "Ge", "Ge", "Ge", "Ge", "Ge", "Ge", "Ge", "Ge", "Ge", "Ge", "Ge", "Ge", "Ge", "Ge", "Ge", "Ge", "Ge", "Ge", "Ge", "Zn", "Zn", "Zn", "Zn", "Zn", "Zn", "Zn", "Zn", "Zn", "Zn", "Ag", "Ag", "Ag", "Ag", "Ag", "Ag", "Ag", "Ag", "Ag", "Zn", "Zn", "Zn", "Zn", "Zn", "Zn", "Zn", "Zn", "Zn", "Ag", "Ag", "Ag", "Ag", "Ag", "Ag", "Ag", "Ag", "Ag", "Zn", "Zn", "Zn", "Zn", "Zn", "Zn", "Zn", "Zn", "Zn", "Ag", "Ag", "Ag", "Ag", "Ag", "Ag", "Ag", "Ag", "Ag", "Zn", "Zn", "Zn", "Zn", "Zn", "Zn", "Zn", "Zn", "Zn"], "cartesian_positions_angstrom": [[-5.894, 4.688, -16.782], [0.821, 4.568, -16.681], [-3.229, 3.267, -16.827], [-0.58, 8.588, -16.685], [-0.548, 1.994, -16.711], [2.232, 7.123, -16.465], [-3.2, 9.869, -16.347], [-4.568, 7.361, -16.334], [-1.999, 6.02, -16.405], [-7.713, 4.145, -15.022], [0.098, 6.459, -14.943], [-5.108, 2.658, -14.968], [-2.573, 1.36, -14.998], [-4.009, 5.132, -14.893], [-6.643, 6.521, -14.849], [-1.633, 3.883, -14.778], [-1.95, 8.09, -14.4], [2.121, 4.853, -14.287], [2.386, 7.344, -13.71], [-3.941, 8.131, -13.001], [-0.004, 3.912, -12.994], [0.133, 8.108, -12.882], [-4.841, 4.002, -12.766], [-7.416, 4.047, -12.565], [-4.11, 6.104, -11.514], [0.051, 5.98, -11.51], [-0.056, 10.08, -11.38], [0.045, 2.078, -11.332], [-3.916, 9.976, -11.336], [-2.028, 5.99, -10.099], [-2.019, 2.026, -9.995], [2.028, 6.019, -10.0], [-5.994, 6.111, -9.907], [-1.976, 9.974, -9.855], [-2.015, 4.034, -8.58], [2.001, 8.032, -8.573], [-2.0, 7.936, -8.534], [-6.003, 4.037, -8.537], [2.026, 4.074, -8.491], [4.012, 8.038, -7.127], [0.01, 8.003, -7.115], [-0.014, 4.033, -7.12], [-4.002, 4.022, -7.112], [-3.993, 8.026, -7.086], [-0.0, 10.028, -5.697], [-4.015, 6.018, -5.672], [-4.006, 10.046, -5.685], [-0.005, 2.017, -5.694], [0.001, 6.018, -5.672], [2.007, 6.02, -4.257], [-2.007, 2.007, -4.257], [-2.007, 6.02, -4.257], [-2.007, 10.033, -4.257], [-6.02, 6.02, -4.257], [2.007, 8.027, -2.838], [-2.007, 4.013, -2.838], [-2.007, 8.027, -2.838], [-6.02, 4.013, -2.838], [-6.02, 8.027, -2.838], [-4.013, 8.027, -1.419], [0.0, 0.0, -1.419], [0.0, 4.013, -1.419], [0.0, 8.027, -1.419], [-4.013, 4.013, -1.419], [-4.013, 10.033, 0.0], [0.0, 2.007, 0.0], [0.0, 6.02, 0.0], [0.0, 10.033, 0.0], [-4.013, 6.02, 0.0], [-2.007, 6.02, 1.419], [-2.007, 10.033, 1.419], [-6.02, 6.02, 1.419], [2.007, 6.02, 1.419], [-2.007, 2.007, 1.419], [-2.007, 8.027, 2.838], [-6.02, 4.013, 2.838], [-6.02, 8.027, 2.838], [2.007, 8.027, 2.838], [-2.007, 4.013, 2.838], [0.0, 4.013, 4.257], [0.0, 8.027, 4.257], [-4.013, 4.013, 4.257], [-4.013, 8.027, 4.257], [0.0, 0.0, 4.257], [0.006, 6.013, 5.684], [-0.008, 10.032, 5.671], [-4.023, 6.021, 5.671], [-4.01, 10.038, 5.694], [-0.013, 2.006, 5.696], [-2.016, 6.004, 7.082], [-6.02, 6.01, 7.11], [-2.039, 1.999, 7.113], [-1.993, 10.048, 7.116], [2.009, 6.024, 7.124], [-1.96, 8.01, 8.49], [-6.006, 8.012, 8.53], [-2.111, 4.01, 8.526], [1.999, 8.034, 8.571], [-6.011, 4.022, 8.576], [-0.073, 3.991, 9.842], [-3.938, 8.006, 9.904], [-0.015, 8.007, 9.997], [-8.021, 4.026, 9.991], [-4.056, 4.039, 10.093], [-0.072, 5.922, 11.332], [-3.967, 9.992, 11.332], [0.035, 2.07, 11.364], [-3.945, 6.121, 11.507], [-0.058, 9.989, 11.503], [2.019, 5.404, 12.568], [-6.046, 6.839, 12.758], [-1.935, 1.876, 12.861], [-2.128, 10.053, 12.983], [-1.922, 5.945, 12.991], [1.288, 7.653, 13.694], [-1.206, 7.92, 14.265], [-1.952, 3.951, 14.389], [-6.198, 3.637, 14.787], [-4.955, 6.006, 14.903], [-3.532, 8.69, 14.88], [-0.686, 0.578, 14.984], [0.611, 3.089, 14.958], [-3.606, 1.925, 14.891], [2.119, 5.728, 15.022], [-4.04, 3.992, 16.398], [-2.696, 6.569, 16.298], [-0.199, 5.205, 16.329], [1.069, 7.832, 16.44], [-4.062, 10.614, 16.735], [-1.505, 2.579, 16.691], [-6.821, 5.237, 16.838], [-1.446, 9.25, 16.665], [-5.404, 7.902, 16.769], [-0.992, 0.53, 18.349], [-5.964, 3.191, 18.348], [-3.467, 1.873, 18.374], [1.74, 5.972, 18.278], [-3.325, 8.47, 18.35], [-0.809, 7.137, 18.305], [0.48, 3.389, 18.319], [-4.586, 5.862, 18.288], [-2.112, 4.68, 18.298], [-4.132, 10.565, 19.958], [-1.444, 9.214, 20.108], [1.198, 7.858, 20.194], [-5.443, 7.914, 19.917], [-2.784, 6.567, 20.191], [-0.11, 5.245, 20.171], [-6.786, 5.265, 19.871], [-4.091, 3.944, 20.125], [-1.438, 2.603, 20.059], [-0.649, 0.568, 21.702], [-6.187, 3.294, 21.727], [-3.456, 1.914, 21.761], [1.975, 5.765, 21.824], [-3.536, 8.588, 21.828], [-0.828, 7.228, 21.89], [0.672, 3.194, 21.799], [-4.899, 5.969, 21.819], [-2.089, 4.576, 21.858], [-4.112, 10.634, 23.519], [-1.446, 9.31, 23.499], [1.29, 7.924, 23.372], [-5.462, 7.885, 23.735], [-2.827, 6.568, 23.588], [-0.087, 5.22, 23.59], [-6.812, 5.217, 23.635], [-4.138, 3.876, 23.463], [-1.423, 2.523, 23.437], [-0.896, 0.547, 25.328], [-6.113, 3.199, 25.317], [-3.335, 1.845, 25.278], [1.932, 6.09, 25.276], [-3.405, 8.716, 25.272], [-0.683, 7.34, 25.164], [0.407, 3.181, 25.288], [-4.741, 5.71, 25.311], [-2.157, 4.436, 25.278]]}, "structure_relaxed_in_r2scan": {"lattice_angstrom": [[4.013, 8.027, 0.0], [-8.027, 4.013, 0.0], [-2.251, 4.64, 43.483]], "species": ["Ag", "Ag", "Ag", "Ag", "Ag", "Ag", "Ag", "Ag", "Ag", "Zn", "Zn", "Zn", "Zn", "Zn", "Zn", "Zn", "Zn", "Zn", "Zn", "Ge", "Ge", "Ge", "Ge", "Ge", "Ge", "Ge", "Ge", "Ge", "Ge", "Ge", "Ge", "Ge", "Ge", "Ge", "Ge", "Ge", "Ge", "Ge", "Ge", "Ge", "Ge", "Ge", "Ge", "Ge", "Ge", "Ge", "Ge", "Ge", "Ge", "Ge", "Ge", "Ge", "Ge", "Ge", "Ge", "Ge", "Ge", "Ge", "Ge", "Ge", "Ge", "Ge", "Ge", "Ge", "Ge", "Ge", "Ge", "Ge", "Ge", "Ge", "Ge", "Ge", "Ge", "Ge", "Ge", "Ge", "Ge", "Ge", "Ge", "Ge", "Ge", "Ge", "Ge", "Ge", "Ge", "Ge", "Ge", "Ge", "Ge", "Ge", "Ge", "Ge", "Ge", "Ge", "Ge", "Ge", "Ge", "Ge", "Ge", "Ge", "Ge", "Ge", "Ge", "Ge", "Ge", "Ge", "Ge", "Ge", "Ge", "Ge", "Ge", "Ge", "Ge", "Ge", "Zn", "Zn", "Zn", "Zn", "Zn", "Zn", "Zn", "Zn", "Zn", "Zn", "Ag", "Ag", "Ag", "Ag", "Ag", "Ag", "Ag", "Ag", "Ag", "Zn", "Zn", "Zn", "Zn", "Zn", "Zn", "Zn", "Zn", "Zn", "Ag", "Ag", "Ag", "Ag", "Ag", "Ag", "Ag", "Ag", "Ag", "Zn", "Zn", "Zn", "Zn", "Zn", "Zn", "Zn", "Zn", "Zn", "Ag", "Ag", "Ag", "Ag", "Ag", "Ag", "Ag", "Ag", "Ag", "Zn", "Zn", "Zn", "Zn", "Zn", "Zn", "Zn", "Zn", "Zn"], "cartesian_positions_angstrom": [[-5.889, 4.694, -16.783], [0.833, 4.57, -16.647], [-3.215, 3.261, -16.82], [-0.58, 8.589, -16.64], [-0.531, 2.002, -16.743], [2.214, 7.118, -16.452], [-3.199, 9.861, -16.301], [-4.561, 7.351, -16.317], [-1.991, 6.01, -16.387], [-7.76, 4.158, -15.04], [0.08, 6.416, -14.889], [-5.089, 2.663, -14.964], [-2.52, 1.388, -14.975], [-4.01, 5.13, -14.894], [-6.652, 6.48, -14.853], [-1.575, 3.893, -14.807], [-1.984, 8.081, -14.4], [2.145, 4.832, -14.29], [2.36, 7.32, -13.72], [-3.94, 8.16, -12.928], [-0.006, 3.9, -12.965], [0.111, 8.095, -12.862], [-4.839, 4.019, -12.744], [-7.41, 4.045, -12.568], [-4.122, 6.108, -11.484], [0.035, 5.973, -11.478], [-0.063, 10.09, -11.379], [0.033, 2.058, -11.32], [-3.92, 10.003, -11.296], [-2.042, 5.988, -10.072], [-2.029, 2.025, -9.982], [2.015, 6.018, -9.98], [-6.009, 6.104, -9.89], [-1.966, 9.995, -9.836], [-2.021, 4.029, -8.56], [1.992, 8.031, -8.562], [-2.005, 7.948, -8.524], [-6.002, 4.045, -8.518], [2.021, 4.068, -8.48], [4.007, 8.04, -7.126], [0.005, 8.002, -7.107], [-0.017, 4.031, -7.111], [-4.005, 4.024, -7.097], [-3.998, 8.026, -7.081], [-0.0, 10.027, -5.691], [-4.012, 6.021, -5.668], [-4.007, 10.048, -5.684], [-0.006, 2.015, -5.691], [0.0, 6.017, -5.671], [2.007, 6.02, -4.257], [-2.007, 2.007, -4.257], [-2.007, 6.02, -4.257], [-2.007, 10.033, -4.257], [-6.02, 6.02, -4.257], [2.007, 8.027, -2.838], [-2.007, 4.013, -2.838], [-2.007, 8.027, -2.838], [-6.02, 4.013, -2.838], [-6.02, 8.027, -2.838], [-4.013, 8.027, -1.419], [0.0, 0.0, -1.419], [0.0, 4.013, -1.419], [0.0, 8.027, -1.419], [-4.013, 4.013, -1.419], [-4.013, 10.033, 0.0], [0.0, 2.007, 0.0], [0.0, 6.02, 0.0], [0.0, 10.033, 0.0], [-4.013, 6.02, 0.0], [-2.007, 6.02, 1.419], [-2.007, 10.033, 1.419], [-6.02, 6.02, 1.419], [2.007, 6.02, 1.419], [-2.007, 2.007, 1.419], [-2.007, 8.027, 2.838], [-6.02, 4.013, 2.838], [-6.02, 8.027, 2.838], [2.007, 8.027, 2.838], [-2.007, 4.013, 2.838], [0.0, 4.013, 4.257], [0.0, 8.027, 4.257], [-4.013, 4.013, 4.257], [-4.013, 8.027, 4.257], [0.0, 0.0, 4.257], [0.011, 6.014, 5.686], [-0.006, 10.033, 5.672], [-4.015, 6.02, 5.673], [-4.008, 10.039, 5.693], [-0.008, 2.006, 5.695], [-2.01, 6.007, 7.088], [-6.012, 6.008, 7.106], [-2.035, 2.001, 7.111], [-1.991, 10.048, 7.115], [2.015, 6.027, 7.129], [-1.954, 8.015, 8.493], [-5.993, 8.01, 8.524], [-2.088, 4.011, 8.53], [2.005, 8.043, 8.568], [-6.006, 4.019, 8.572], [-0.043, 3.974, 9.844], [-3.936, 8.017, 9.9], [-0.003, 8.016, 10.001], [-8.017, 4.027, 9.988], [-4.043, 4.044, 10.088], [-0.036, 5.924, 11.317], [-3.98, 9.998, 11.336], [0.059, 2.066, 11.376], [-3.932, 6.126, 11.49], [-0.046, 9.996, 11.513], [2.028, 5.387, 12.598], [-6.018, 6.825, 12.756], [-1.904, 1.885, 12.898], [-2.14, 10.057, 12.979], [-1.887, 5.951, 12.945], [1.247, 7.661, 13.735], [-1.242, 7.903, 14.315], [-1.964, 4.0, 14.425], [-6.183, 3.588, 14.83], [-4.938, 6.026, 14.926], [-3.573, 8.69, 14.927], [-0.647, 0.537, 14.966], [0.606, 3.091, 14.975], [-3.674, 1.951, 14.865], [2.132, 5.756, 15.07], [-4.053, 4.0, 16.404], [-2.699, 6.569, 16.35], [-0.188, 5.202, 16.362], [1.095, 7.869, 16.474], [-4.051, 10.619, 16.785], [-1.513, 2.573, 16.672], [-6.822, 5.226, 16.866], [-1.451, 9.224, 16.678], [-5.414, 7.898, 16.818], [-0.999, 0.58, 18.352], [-5.929, 3.173, 18.341], [-3.468, 1.875, 18.369], [1.716, 5.962, 18.293], [-3.326, 8.478, 18.37], [-0.793, 7.146, 18.332], [0.462, 3.347, 18.341], [-4.596, 5.858, 18.32], [-2.11, 4.662, 18.305], [-4.145, 10.594, 19.911], [-1.453, 9.208, 20.122], [1.202, 7.87, 20.174], [-5.452, 7.925, 19.901], [-2.779, 6.562, 20.173], [-0.116, 5.227, 20.164], [-6.781, 5.226, 19.873], [-4.082, 3.932, 20.104], [-1.448, 2.611, 20.074], [-0.659, 0.571, 21.675], [-6.183, 3.281, 21.701], [-3.471, 1.913, 21.742], [1.965, 5.79, 21.789], [-3.542, 8.588, 21.788], [-0.831, 7.218, 21.86], [0.669, 3.176, 21.765], [-4.888, 5.964, 21.781], [-2.102, 4.592, 21.849], [-4.108, 10.636, 23.475], [-1.464, 9.306, 23.42], [1.291, 7.919, 23.312], [-5.458, 7.889, 23.654], [-2.832, 6.56, 23.584], [-0.096, 5.218, 23.558], [-6.824, 5.224, 23.569], [-4.134, 3.877, 23.431], [-1.43, 2.525, 23.382], [-0.897, 0.548, 25.237], [-6.124, 3.208, 25.238], [-3.354, 1.834, 25.196], [1.931, 6.089, 25.184], [-3.419, 8.74, 25.191], [-0.67, 7.369, 25.075], [0.409, 3.176, 25.213], [-4.785, 5.696, 25.244], [-2.15, 4.388, 25.214]]}}, {"contact_face": "(210)", "contact_strains_percent": [4.3, -6.7], "area_angstrom2": 64.4, "formula": "Ag24Ge59Zn27", "electron_barrier_eV": 0.63, "hole_barrier_eV": 0.02, "interface_energy_J_per_m2": 0.81, "k_mesh": [4, 4, 1], "largest_force_eV_per_angstrom": 0.051, "relaxation_settled": true, "thickest_mixed_layer_angstrom": 0.0, "contact_atoms": 51, "contact_atoms_over_3.6_angstrom_from_the_semiconductors": 33, "structure_from_the_learned_potential": {"lattice_angstrom": [[-8.027, 0.0, 0.0], [-4.013, -8.027, 0.0], [3.579, 3.579, 33.937]], "species": ["Zn", "Zn", "Zn", "Ag", "Ag", "Ag", "Zn", "Zn", "Zn", "Ag", "Ag", "Ag", "Zn", "Zn", "Zn", "Ge", "Ge", "Ge", "Ge", "Ge", "Ge", "Ge", "Ge", "Ge", "Ge", "Ge", "Ge", "Ge", "Ge", "Ge", "Ge", "Ge", "Ge", "Ge", "Ge", "Ge", "Ge", "Ge", "Ge", "Ge", "Ge", "Ge", "Ge", "Ge", "Ge", "Ge", "Ge", "Ge", "Ge", "Ge", "Ge", "Ge", "Ge", "Ge", "Ge", "Ge", "Ge", "Ge", "Ge", "Ge", "Ge", "Ge", "Ge", "Ge", "Ge", "Ge", "Ge", "Ge", "Ge", "Ge", "Ge", "Ge", "Ge", "Ge", "Zn", "Zn", "Zn", "Ag", "Ag", "Ag", "Zn", "Zn", "Zn", "Ag", "Ag", "Ag", "Zn", "Zn", "Zn", "Ag", "Ag", "Ag", "Zn", "Zn", "Zn", "Ag", "Ag", "Ag", "Zn", "Zn", "Zn", "Ag", "Ag", "Ag", "Zn", "Zn", "Zn", "Ag", "Ag", "Ag"], "cartesian_positions_angstrom": [[-3.366, -6.253, -14.071], [-5.68, -1.146, -13.876], [-4.48, -3.715, -13.907], [-6.195, -5.859, -13.85], [-0.532, -0.556, -13.611], [-7.378, -3.273, -13.593], [-7.412, -7.985, -12.932], [-1.906, -2.788, -12.94], [-8.776, -5.45, -12.894], [-10.278, -7.578, -11.922], [-3.155, -4.869, -11.73], [-4.17, -2.103, -11.647], [-5.829, -4.26, -11.624], [-5.043, -6.932, -11.629], [-7.964, -1.823, -11.378], [-2.05, -1.999, -10.128], [-9.296, -6.003, -9.968], [-6.696, -5.989, -9.898], [-6.063, -2.027, -9.898], [-1.961, -3.982, -8.624], [-2.058, -0.019, -8.598], [-9.931, -7.993, -8.547], [-6.088, -4.026, -8.455], [-4.003, -7.97, -7.204], [-3.983, -4.07, -7.172], [-3.98, -0.038, -7.047], [-8.081, -3.959, -7.04], [-4.01, -6.027, -5.697], [-8.03, -6.015, -5.672], [-8.03, -1.928, -5.69], [-4.006, -2.07, -5.689], [-6.02, -2.007, -4.257], [-2.007, -2.007, -4.257], [-6.02, -6.02, -4.257], [-10.033, -6.02, -4.257], [-6.02, 0.0, -2.838], [-2.007, 0.0, -2.838], [-6.02, -4.013, -2.838], [-10.033, -4.013, -2.838], [-4.013, -4.013, -1.419], [-8.027, -4.013, -1.419], [0.0, 0.0, -1.419], [-4.013, 0.0, -1.419], [-4.013, -2.007, 0.0], [-8.027, -2.007, 0.0], [-4.013, -6.02, 0.0], [-8.027, -6.02, 0.0], [-10.033, -6.02, 1.419], [-6.02, -6.02, 1.419], [-6.02, -2.007, 1.419], [-2.007, -2.007, 1.419], [-10.033, -4.013, 2.838], [-6.02, -4.013, 2.838], [-6.02, 0.0, 2.838], [-2.007, 0.0, 2.838], [-8.027, -8.027, 4.257], [-4.013, -8.027, 4.257], [-4.013, -4.013, 4.257], [-8.027, -4.013, 4.257], [-8.035, -6.032, 5.611], [-4.062, -6.038, 5.683], [-3.998, -2.0, 5.723], [-8.005, -1.981, 5.732], [-10.014, -6.075, 7.005], [-6.111, -6.11, 7.088], [-1.992, -1.948, 7.191], [-5.989, -1.928, 7.202], [-9.932, -4.079, 8.433], [-6.098, -4.053, 8.45], [-9.887, -7.913, 8.663], [-2.191, 0.0, 8.763], [-4.012, -4.721, 9.59], [-4.02, -7.371, 9.722], [-7.975, -4.404, 10.041], [-8.121, -6.934, 10.234], [-3.31, -1.149, 11.059], [-2.261, -3.499, 11.181], [-6.044, -0.556, 11.525], [-5.028, -3.262, 11.605], [-3.585, -5.868, 11.894], [-7.76, -2.747, 11.966], [-0.768, -0.292, 12.024], [-6.494, -5.628, 11.959], [-7.774, -7.532, 13.18], [-9.14, -4.877, 13.263], [-2.228, -2.077, 13.401], [-5.0, -1.807, 13.841], [-10.421, -7.128, 13.83], [-3.75, -4.299, 13.951], [-7.696, -1.327, 14.364], [-5.148, -6.642, 14.179], [-6.5, -4.02, 14.114], [-2.398, -0.452, 15.57], [-7.65, -5.992, 15.533], [-8.848, -3.409, 15.561], [-5.191, -0.155, 15.916], [-10.417, -5.52, 15.994], [-3.522, -2.796, 16.067], [-11.919, -7.63, 16.457], [-5.119, -4.995, 16.406], [-6.353, -2.481, 16.441], [-6.263, -6.997, 17.824], [-7.545, -4.405, 17.808], [-1.039, -1.662, 17.641], [-9.041, -6.592, 18.12], [-2.22, -4.002, 18.137], [-3.835, -1.08, 18.021], [-3.677, -6.112, 18.79], [-5.016, -3.413, 18.71], [-6.469, -0.767, 18.652]]}, "structure_relaxed_in_r2scan": {"lattice_angstrom": [[-8.027, 0.0, 0.0], [-4.013, -8.027, 0.0], [3.582, 3.531, 33.967]], "species": ["Zn", "Zn", "Zn", "Ag", "Ag", "Ag", "Zn", "Zn", "Zn", "Ag", "Ag", "Ag", "Zn", "Zn", "Zn", "Ge", "Ge", "Ge", "Ge", "Ge", "Ge", "Ge", "Ge", "Ge", "Ge", "Ge", "Ge", "Ge", "Ge", "Ge", "Ge", "Ge", "Ge", "Ge", "Ge", "Ge", "Ge", "Ge", "Ge", "Ge", "Ge", "Ge", "Ge", "Ge", "Ge", "Ge", "Ge", "Ge", "Ge", "Ge", "Ge", "Ge", "Ge", "Ge", "Ge", "Ge", "Ge", "Ge", "Ge", "Ge", "Ge", "Ge", "Ge", "Ge", "Ge", "Ge", "Ge", "Ge", "Ge", "Ge", "Ge", "Ge", "Ge", "Ge", "Zn", "Zn", "Zn", "Ag", "Ag", "Ag", "Zn", "Zn", "Zn", "Ag", "Ag", "Ag", "Zn", "Zn", "Zn", "Ag", "Ag", "Ag", "Zn", "Zn", "Zn", "Ag", "Ag", "Ag", "Zn", "Zn", "Zn", "Ag", "Ag", "Ag", "Zn", "Zn", "Zn", "Ag", "Ag", "Ag"], "cartesian_positions_angstrom": [[-3.411, -6.255, -14.065], [-5.689, -1.169, -13.849], [-4.48, -3.734, -13.888], [-6.274, -5.851, -13.903], [-0.492, -0.555, -13.622], [-7.415, -3.263, -13.6], [-7.339, -8.066, -12.93], [-1.915, -2.695, -12.862], [-8.772, -5.394, -12.813], [-10.234, -7.558, -11.935], [-3.139, -4.841, -11.732], [-4.201, -2.131, -11.645], [-5.822, -4.279, -11.649], [-5.033, -6.872, -11.71], [-7.985, -1.792, -11.352], [-2.089, -2.01, -10.098], [-9.241, -6.004, -9.975], [-6.663, -5.99, -9.867], [-6.074, -2.033, -9.89], [-1.943, -4.001, -8.609], [-2.075, -0.028, -8.565], [-9.923, -7.994, -8.556], [-6.088, -4.014, -8.437], [-3.997, -7.977, -7.203], [-3.978, -4.077, -7.165], [-3.996, -0.038, -7.034], [-8.073, -3.973, -7.027], [-4.012, -6.033, -5.692], [-8.031, -6.021, -5.665], [-8.027, -1.937, -5.693], [-4.008, -2.07, -5.688], [-6.02, -2.007, -4.257], [-2.007, -2.007, -4.257], [-6.02, -6.02, -4.257], [-10.033, -6.02, -4.257], [-6.02, 0.0, -2.838], [-2.007, 0.0, -2.838], [-6.02, -4.013, -2.838], [-10.033, -4.013, -2.838], [-4.013, -4.013, -1.419], [-8.027, -4.013, -1.419], [0.0, 0.0, -1.419], [-4.013, 0.0, -1.419], [-4.013, -2.007, 0.0], [-8.027, -2.007, 0.0], [-4.013, -6.02, 0.0], [-8.027, -6.02, 0.0], [-10.033, -6.02, 1.419], [-6.02, -6.02, 1.419], [-6.02, -2.007, 1.419], [-2.007, -2.007, 1.419], [-10.033, -4.013, 2.838], [-6.02, -4.013, 2.838], [-6.02, 0.0, 2.838], [-2.007, 0.0, 2.838], [-8.027, -8.027, 4.257], [-4.013, -8.027, 4.257], [-4.013, -4.013, 4.257], [-8.027, -4.013, 4.257], [-8.038, -6.031, 5.607], [-4.047, -6.035, 5.69], [-4.0, -1.999, 5.711], [-8.008, -1.98, 5.726], [-10.003, -6.075, 7.028], [-6.108, -6.086, 7.067], [-1.997, -1.93, 7.176], [-5.986, -1.915, 7.184], [-9.951, -4.062, 8.42], [-6.111, -4.036, 8.415], [-9.888, -7.924, 8.682], [-2.204, 0.029, 8.728], [-4.039, -4.708, 9.593], [-4.036, -7.372, 9.718], [-7.97, -4.412, 10.013], [-8.101, -6.937, 10.228], [-3.289, -1.153, 11.02], [-2.262, -3.489, 11.155], [-5.988, -0.542, 11.514], [-5.0, -3.246, 11.668], [-3.6, -5.837, 11.905], [-7.734, -2.716, 11.924], [-0.733, -0.278, 12.023], [-6.444, -5.629, 11.933], [-7.778, -7.502, 13.15], [-9.162, -4.852, 13.259], [-2.2, -2.058, 13.401], [-4.968, -1.794, 13.886], [-10.412, -7.138, 13.796], [-3.752, -4.285, 13.985], [-7.681, -1.351, 14.397], [-5.156, -6.645, 14.181], [-6.508, -4.037, 14.104], [-2.457, -0.437, 15.539], [-7.678, -5.997, 15.512], [-8.821, -3.442, 15.571], [-5.247, -0.165, 15.925], [-10.427, -5.538, 16.012], [-3.466, -2.809, 16.116], [-11.968, -7.626, 16.455], [-5.126, -5.001, 16.463], [-6.311, -2.52, 16.458], [-6.268, -7.037, 17.872], [-7.537, -4.428, 17.817], [-1.06, -1.672, 17.639], [-9.034, -6.624, 18.137], [-2.19, -4.05, 18.179], [-3.884, -1.091, 18.024], [-3.682, -6.16, 18.792], [-5.044, -3.441, 18.778], [-6.502, -0.808, 18.702]]}}], "notes_on_the_results": {"notes": ["at hole barriers under 0.02 eV the Fermi level is inside r²SCAN's own valence band, whose holes may hold the barrier up"]}, "run_times": ["structure search with the learned potential PET-MAD, 4 runs (110 to 178 atoms): 457 to 735 s each on 16 vCPUs (AMD EPYC, Intel Xeon).", "r²SCAN relaxation in our DFT code, 4 runs (110 to 178 atoms): 94 to 329 s each on 16 vCPUs (AMD EPYC).", "r²SCAN single point in our DFT code (162 atoms): 630 s on 60 vCPUs (AMD EPYC).", "r²SCAN single point in our DFT code, 2 runs (170 to 178 atoms): 238 to 260 s each on 60 vCPUs (AMD EPYC, Intel Xeon).", "r²SCAN single point in our DFT code (110 atoms): 187 s on 16 vCPUs (AMD EPYC)."]}